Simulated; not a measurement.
{"formula": "C8H6Cl2O2", "space_group": "P-1", "property": "effective masses", "method": {"name": "r²SCAN+rVV10 without spin–orbit coupling or phonons, as the bare bands' conductivity masses, averaged over each edge's carriers at 300 K", "program": "The DFT code and BoltzTraP2 26.3.1"}, "notes": ["A carrier's mass is the harmonic mean over directions.", "The distance to the next band is the least at one k-point, among the states within 0.1 eV of the edge.", "A density-of-states mass gives the effective density of states at 300 K, and can lie under the conductivity mass where a band isn't parabolic.", "Values are capped at 50 mₑ. A heavier mass is only rough, and the interpolation's noise can make it far too light.", "Coordinates of k are in the reciprocal axes of the conventional cell.", "The remaining notes are on the crystal's structure and ground state.", "In a crystal of molecules, the gap in r²SCAN+rVV10 was typically 35 to 45% narrower than by G₀W₀ in our tests."], "caution": "Some of these results are doubtful; see the notes after them.", "values": {"electron_mass_mₑ": 3.1, "electron_masses_by_direction_mₑ": {"at 10° from the normal to the ab plane": 1.9, "at 5° from a": 3.8, "at 16° from b": 5.9}, "electron_density_of_states_mass_mₑ": 2.8, "effective_density_of_conduction_states_at_300_K_per_cm3": 1.2e+20, "conduction_bottom_at": "zone-boundary point k = (0.5, 0.5, 0)", "distance_to_the_next_conduction_band_eV": 0.11, "hole_mass_mₑ": 16, "hole_masses_by_direction_mₑ": {"at 12° from the normal to the bc plane": 7.5, "at 12° from b": 20, "normal to the ab plane": "over 50"}, "hole_density_of_states_mass_mₑ": 13, "effective_density_of_valence_states_at_300_K_per_cm3": 1.1e+21, "valence_top_at": "near k = (0.1, 0.1, 0.25)", "distance_to_the_next_valence_band_eV": 0.01}, "structure": {"cell": {"a": 3.716, "b": 6.968, "c": 15.672, "alpha": 76.91, "beta": 88.74, "gamma": 82.39}, "sites": [["C", "2i", 0.0067, 0.1375, 0.1529], ["C", "2i", 0.0401, 0.7312, 0.2203], ["C", "2i", 0.103, 0.1377, 0.7283], ["C", "2i", 0.12, 0.9331, 0.7632], ["C", "2i", 0.1563, 0.0065, 0.1032], ["C", "2i", 0.1711, 0.8037, 0.1376], ["C", "2i", 0.2252, 0.2336, 0.6394], ["C", "2i", 0.2661, 0.2266, 0.4903], ["H", "2i", 0.0113, 0.7039, 0.8733], ["H", "2i", 0.0513, 0.573, 0.2469], ["H", "2i", 0.1099, 0.3723, 0.4675], ["H", "2i", 0.2071, 0.1258, 0.4505], ["H", "2i", 0.2587, 0.0633, 0.0384], ["H", "2i", 0.4465, 0.7584, 0.5105], ["O", "2i", 0.1583, 0.1376, 0.5782], ["O", "2i", 0.3603, 0.3869, 0.6244], ["Cl", "2i", 0.309, 0.7566, 0.7079], ["Cl", "2i", 0.3599, 0.6379, 0.0759]], "relaxed_in": "r²SCAN+rVV10", "starting_structure": "a measured one from the Crystallography Open Database"}, "ground_state": {"method": "r²SCAN+rVV10", "program": "dft", "energy_above_hull_meV_per_atom": 268, "magnetic_order": "none"}, "notes_on_the_results": {"notes": ["Holes, whose edge lies at a point near k = (0.1, 0.1, 0.25): 7.51 mₑ at 12° from the normal to the bc plane, 20.0 at 12° from b and 880 normal to the ab plane, with a harmonic mean of 16.3. Their density-of-states mass, with all bands and valleys, is 12.6 mₑ. At the edge's own wavevector, the next band lies 0.04 eV lower. Among the states within 0.1 eV of the edge, that vertical distance falls to about 0.01 eV.", "HSE06 puts the valence top at Γ, so the holes' masses may differ from these.", "The remaining notes are on the crystal's structure and ground state.", "Its volume ends 5% smaller than in the measured structure from which it began. The calculation leaves out thermal and zero-point expansion."], "on_the_method": {"known_error": "We have no test on crystals of molecules or on bands as narrow as its electrons' and holes', whose masses depend strongly on the functional, and whose real carriers often hop as small polarons."}}, "run_times": {"this_property": ["r²SCAN+rVV10 single point with band energies, 6 runs (36 atoms, 30 k-points): from 6 s (bands at 1 k-point) to 26 s (bands at 320 k-points) on 16 vCPUs, summing to 1.9 min.", "BoltzTraP2, band interpolation and Boltzmann transport (36 atoms, 4 bands, 485 irreducible k-points): 8 s on 4 vCPUs (AMD EPYC).", "Together these used 30 vCPU-minutes."]}}